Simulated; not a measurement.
{"formula": "Tl2BaSe2", "space_group": "R-3m", "property": "effective masses", "method": {"name": "r²SCAN+rVV10 without spin–orbit coupling or phonons, as the bare bands' conductivity masses, averaged over each edge's carriers at 300 K", "program": "The DFT code and BoltzTraP2 26.3.1", "known_error": "Without spin–orbit coupling, masses in compounds of Tl, Pb, Bi, Po or At can be far off, and in our tests on two lead chalcogenides were about four times the measured ones or more."}, "notes": ["A carrier's mass is the harmonic mean over directions.", "The distance to the next band is the least at one k-point, among the states within 0.1 eV of the edge.", "Spin–orbit coupling on its heavy atoms can change the masses markedly.", "Coordinates of k are in the reciprocal axes of the conventional cell.", "The remaining notes are on the crystal's structure and ground state.", "The gap in r²SCAN+rVV10 is typically 20 to 30% too narrow, by our tests.", "With spin–orbit coupling a gap in r²SCAN+rVV10 is usually too narrow, so it needn't be nearer the real one than the gap without."], "caution": "Some of these results are doubtful; see the notes after them.", "values": {"electron_mass_mₑ": 0.47, "electron_masses_by_direction_mₑ": {"in the ab plane": 0.39, "along c": 0.83}, "electron_density_of_states_mass_mₑ": 1.8, "effective_density_of_conduction_states_at_300_K_per_cm3": 5.9e+19, "conduction_bottom_at": "zone-boundary point k = (0.5, 0, 0.5)", "distance_to_the_next_conduction_band_eV": 0.57, "hole_mass_mₑ": 0.4, "hole_masses_by_direction_mₑ": {"in the ab plane": 0.41, "along c": 0.39}, "hole_density_of_states_mass_mₑ": 0.38, "effective_density_of_valence_states_at_300_K_per_cm3": 5.8e+18, "valence_top_at": "Γ", "distance_to_the_next_valence_band_eV": 1.1}, "structure": {"cell": {"a": 4.559, "c": 27.762}, "sites": [["Tl", "6c", 0, 0, 0.2069], ["Ba", "3a", 0, 0, 0], ["Se", "6c", 0, 0, 0.4024]], "relaxed_in": "r²SCAN+rVV10", "starting_structure": "a calculated one from the Alexandria database"}, "ground_state": {"method": "r²SCAN+rVV10", "program": "dft", "energy_above_hull_meV_per_atom": 7, "magnetic_order": "none"}, "notes_on_the_results": {"notes": ["With spin–orbit coupling the conduction bottom is at Γ, so the electrons' masses may differ from these.", "The remaining notes are on the crystal's structure and ground state.", "The crystal's strongest bonds, judged by their lengths, formed layers before its relaxation, and now form a three-dimensional network."]}, "run_times": {"this_property": ["r²SCAN+rVV10 single point with band energies (5 atoms, 50 k-points, bands at 48 k-points): 11 s on 4 vCPUs (Intel Xeon).", "r²SCAN+rVV10 single point with band energies, 5 runs (5 atoms, 50 k-points): from 5 s (bands at 215 k-points) to 9 s (bands at 320 k-points) on 16 vCPUs (AMD EPYC), summing to 34 s.", "BoltzTraP2, band interpolation and Boltzmann transport (5 atoms, 2 bands, 733 irreducible k-points): 26 s on 4 vCPUs (Intel Xeon).", "Together these used 12 vCPU-minutes."]}}